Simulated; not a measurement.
{"formula": "C24H27N3O8SZn", "space_group": "P1", "property": "refractive index and optical absorption", "method": {"name": "r²SCAN+rVV10 by independent particles, moved to HSE06's gap, without excitons, local fields, phonons or spin–orbit coupling", "program": "dft", "known_error": "In our tests on 54 crystals with direct gaps over 1.2 eV, it missed the refractive index measured below the gap by 3% on average, while Abbe numbers were about a quarter too high, and absorption near the edge was often only half the measured."}, "notes": ["Local fields would lower the index and the absorption most for light polarised perpendicular to its chains.", "The onsets share the error of HSE06's gap. In our tests on 150 semiconductors to which it gave 1 to 4 eV, HSE06 missed the measured gap by 0.3 eV on average, and was up to about 1 eV too narrow in ionic ones.", "Coordinates of k are in the reciprocal axes of the conventional cell.", "The remaining notes are on the crystal's structure and ground state.", "The gap in r²SCAN+rVV10 is typically 20 to 30% too narrow, by our tests."], "values": {"refractive_index_at_long_wavelengths": 1.78, "electronic_permittivity": 3.17, "refractive_index_at_589_nm": 1.85, "refractive_index_at_589_nm_by_polarisation": {"at 42° from b": 1.61, "at 16° from a": 1.82, "at 49° from b": 2.09}, "birefringence_at_long_wavelengths": 0.367, "birefringence_at_589_nm": 0.48, "abbe_number": 13, "onset_of_direct_absorption_at_1_per_μm_eV": 3.52, "onset_above_band_gap_eV": 0.03, "onset_of_direct_absorption_at_10_per_μm_eV": 3.52, "direct_absorption_at_589_nm_per_μm": 0, "efficiency_of_an_ideal_solar_cell_0.5_μm_thick_by_direct_absorption_percent": 1.2}, "structure": {"cell": {"a": 5.695, "b": 9.082, "c": 11.411, "alpha": 82.53, "beta": 85.12, "gamma": 89.68}, "sites": [["N", "1a", -0.0046, -0.0044, 0.0053], ["N", "1a", 0.0595, 0.7015, 0.3264], ["N", "1a", 0.5926, 0.6242, 0.9291], ["H", "1a", 0.0057, 0.1198, 0.2435], ["H", "1a", 0.1849, 1.0017, 0.6446], ["H", "1a", 0.2072, 0.3679, 0.0825], ["H", "1a", 0.2632, 0.3972, 0.6757], ["H", "1a", 0.2752, 0.083, 0.2228], ["H", "1a", 0.2564, 0.551, 0.9068], ["H", "1a", 0.4283, 0.2398, 0.5185], ["H", "1a", 0.3074, 0.2642, 0.8304], ["H", "1a", 0.3134, 0.098, 0.0181], ["H", "1a", 0.2707, 0.7804, 0.7823], ["H", "1a", 0.3731, 0.7865, 0.3685], ["H", "1a", 0.412, 0.5978, 0.5437], ["H", "1a", 0.3171, 0.1326, 0.4185], ["H", "1a", 0.4649, 0.3398, -0.009], ["H", "1a", 0.4271, 0.4337, 0.2367], ["H", "1a", 0.6205, 0.1811, 0.4029], ["H", "1a", 0.572, 0.8251, 0.1708], ["H", "1a", 0.6332, 0.9836, 0.203], ["H", "1a", 0.6742, 0.495, 0.1394], ["H", "1a", 0.7235, 0.6367, 0.983], ["H", "1a", 0.6433, 0.0644, 0.7832], ["H", "1a", 0.6748, 0.908, 0.9751], ["H", "1a", 0.8753, 0.9858, 0.4653], ["H", "1a", 0.7949, 0.2558, 0.6326], ["H", "1a", 0.7512, 0.5992, 0.2985], ["H", "1a", 0.7625, 0.4034, 0.4679], ["H", "1a", 0.9658, 0.7651, 0.6055], ["Zn", "1a", 0.025, 0.8597, 0.1737], ["C", "1a", 0.0896, 0.4831, 0.5228], ["C", "1a", 0.1098, 0.379, 0.6292], ["C", "1a", 0.163, 0.1869, 0.8578], ["C", "1a", 0.1674, 0.0938, 0.9633], ["C", "1a", 0.2417, 0.6996, 0.3937], ["C", "1a", 0.2311, 0.6737, 0.0516], ["C", "1a", 0.2634, 0.5934, 0.4908], ["C", "1a", 0.3562, 0.95, 0.6359], ["C", "1a", 0.3624, 0.5647, 0.9798], ["C", "1a", 0.3836, 0.4116, 0.0525], ["C", "1a", 0.4046, 0.8258, 0.7141], ["C", "1a", 0.471, 0.1485, 0.4667], ["C", "1a", 0.5246, 0.0108, 0.5466], ["C", "1a", 0.5353, 0.4108, 0.1567], ["C", "1a", 0.6263, 0.7609, 0.7026], ["C", "1a", 0.6563, 0.2631, 0.1867], ["C", "1a", 0.7434, 0.9418, 0.5353], ["C", "1a", 0.7949, 0.8173, 0.6131], ["C", "1a", 0.7948, 0.0763, 0.8327], ["C", "1a", 0.8122, 0.988, 0.94], ["C", "1a", 0.8948, 0.595, 0.3551], ["C", "1a", 0.9023, 0.4855, 0.4507], ["C", "1a", 0.9529, 0.273, 0.6762], ["C", "1a", 0.9724, 0.1798, 0.7885], ["O", "1a", 0.0108, 0.6631, 0.0698], ["O", "1a", 0.1228, 0.0355, 0.253], ["O", "1a", 0.3455, 0.7719, 0.0933], ["O", "1a", 0.5472, 0.1463, 0.171], ["O", "1a", 0.5684, 0.4782, 0.76], ["O", "1a", 0.6726, 0.8747, 0.2191], ["O", "1a", 0.8548, 0.2642, 0.226], ["O", "1a", 0.9483, 0.5938, 0.796], ["S", "1a", 0.6953, 0.5994, 0.7968]], "relaxed_in": "r²SCAN+rVV10", "starting_structure": "a measured one from the Crystallography Open Database"}, "ground_state": {"method": "r²SCAN+rVV10", "program": "dft", "energy_above_hull_meV_per_atom": 188, "magnetic_order": "none"}, "notes_on_the_results": {"notes": ["Every transition is moved up by 0.73 eV, which makes the least direct gap 3.52 eV, as in HSE06. The band gap in HSE06 is 3.50 eV, and without phonons nothing is absorbed between the two.", "The transition across r²SCAN+rVV10's least direct gap, at the zone-boundary point k = (0.5, 0, 0), is weak: its Kane energy 2|p|²/m is 0.71 eV, as a mean over polarisations. The first transition at that point whose mean Kane energy is 1 eV or more lies 2.11 eV higher. But absorption is strong just above that gap, so the transition across the least direct gap doesn't describe the edge.", "Some polarisation reaches 1 per μm at 3.52 eV, and at 3.62 eV all of them do, a spread of 0.10 eV. The first polarisation lies at 47° from c and the last at 38° from b, 89° apart.", "Up to 11 eV, the mean ε₂, smoothed, has peaks of 5.0 at 3.7 eV, 0.63 at 4.4 eV, 3.6 at 6.2 eV and 2.0 at 7.6 eV.", "The remaining notes are on the crystal's structure and ground state.", "Its volume ends 6% smaller than in the measured structure from which it began. The calculation leaves out thermal and zero-point expansion."]}, "run_times": {"this_property": ["HSE06 single point with band energies (64 atoms, 16 k-points, bands at 4 k-points): 61 s on 32 vCPUs (AMD EPYC).", "r²SCAN+rVV10 single point with independent-particle optics, 2 runs (64 atoms, 30 k-points): 65 s (1 k-point for the optics, 88 empty bands) and 9.0 min (147 empty bands) on 16 vCPUs (AMD EPYC).", "Together these used 3.2 vCPU-hours."]}}